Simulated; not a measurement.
{"formula": "Cu2Mn3O8", "space_group": "C2/m", "property": "band gap and magnetic moments under pressure", "method": {"name": "r²SCAN+U (U = 1.7 eV on Mn), from cells of slightly less and more volume with the shape and atoms relaxed, at 0 K", "program": "dft", "known_error": "In our tests of r²SCAN on nine mostly stiff crystals without moments, the gap's dE/d ln V was on average 1.0 eV from the measured one and its dE/dP 7 meV per GPa, though a soft crystal's error per GPa can be many times that, and those tests say nothing of a magnet's slopes."}, "notes": ["The remaining notes are on the crystal's structure and ground state.", "r²SCAN binds monovalent Cu in oxides too weakly against divalent Cu and the metal, by about 0.1 eV for each Cu atom in our test against measurement. So it makes Cu₂O unstable against CuO and Cu, though the real one is stable.", "r²SCAN+U can choose the wrong magnetic order, or give one to a crystal that really has none."], "caution": "Some of these results are doubtful; see the notes after them.", "values": {"gap_slope_with_pressure_meV_per_GPa": -3.3, "gap_slope_with_log_volume_eV": 0.5, "least_direct_gap_slope_with_log_volume_eV": 0.5, "log_moment_slope_with_log_volume": 0.37, "hydrostatic_bulk_modulus_GPa": 153}, "structure": {"cell": {"a": 9.601, "b": 5.635, "c": 4.934, "beta": 100.83}, "sites": [["Cu", "4i", 0.2825, 0, 0.9329], ["Mn", "2a", 0, 0, 0], ["Mn", "4h", 0, 0.258, 0.5], ["O", "4i", 0.1006, 0, 0.362], ["O", "4i", 0.3973, 0, 0.6157], ["O", "8j", 0.1193, 0.2283, 0.8639]], "relaxed_in": "r²SCAN+U (U = 1.7 eV on Mn)", "starting_structure": "a measured one from the Crystallography Open Database"}, "ground_state": {"method": "r²SCAN+U", "program": "dft", "energy_above_hull_meV_per_atom": 12, "band_gap_eV": 0.77, "magnetic_order": "antiferromagnetic"}, "notes_on_the_results": {"notes": ["With 2% less and more volume (steps of 0.02 in ln V), and the shape and atoms relaxed, in the same magnetic order, the pressure changes by +3.21 and −2.92 GPa, which is a bulk modulus of 153 GPa. Each 1% of volume changes a by 0.55%, b by 0.23% and c by 0.27%, and the angles too.", "The r²SCAN+U gap changes by −9 meV when squeezed and by +11 meV when stretched, so dE/d ln V is 0.50 eV and dE/dP is −3.3 meV per GPa.", "The gap stays direct, so the least direct gap has nearly the same slope.", "The integral of the spin density's size, which is 0.88 μB per atom, changes by −0.73% when squeezed and by +0.75% when stretched, so d ln m/d ln V is 0.37.", "A slope of under 1 eV in the volume is within the method's error, so even its sign is unsure.", "The remaining notes are on the crystal's structure and ground state.", "In rougher runs, whose k-points may differ, another magnetic order has nearly the lowest one's energy, and a gap in r²SCAN+U that is about 0.5 eV narrower.", "The crystal has moments on Cu, which has no U, and in our tests on such compounds the gap in r²SCAN+U was typically a third of HSE06's."]}, "run_times": {"this_property": ["r²SCAN+U relaxation in a fixed cell, 7 runs (26 atoms, 144 k-points, spin-polarised): from 28 s (3 steps) to 54 s (5 steps) on 16 vCPUs (AMD EPYC), summing to 4.5 min.", "r²SCAN+U single point with band energies, 3 runs (26 atoms, 144 k-points, spin-polarised): from 26 s to 55 s (both of those: bands at 80 k-points) on 16 vCPUs (AMD EPYC), summing to 1.8 min.", "Together these used 1.7 vCPU-hours."]}}